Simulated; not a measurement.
{"material": "amorphous Si₅₄Ge₂₇Al₁₉ oxide", "nominal_atomic_percent": {"Al": 6.54, "Ge": 9.29, "O": 65.58, "Si": 18.59}, "how_its_cells_were_made": "The learned potential PET-MAD-S 1.6 cooled 6 melts of about 98 atoms (starting temperature 3700 to 4400 K) at 81 to 97 K/ps, with its pressure corrected to DFT's, to 45% of their starting temperature, and then to 300 K in a few ps. VASP, in r²SCAN+rVV10 without spin, then relaxed each glass's atoms and volume at 0 K. Springs kept the hot anions from pairing. So fast a quench leaves more disorder than a real glass has, and the composition may really crystallise or unmix.", "cell": "Number 1 of 6. One cell's values scatter about the glass's.", "atoms_in_the_cell": {"Al": 6, "Ge": 9, "O": 63, "Si": 18}, "structure": {"method": "A learned potential's quench, last relaxed in r²SCAN+rVV10 by our DFT code.", "cubic_cell_side_angstrom": 11.239, "positions_angstrom": {"Al": [[7.83, 10.28, 2.09], [10.95, 7.47, 10.81], [5.49, 4.02, 6.6], [1.48, 6.89, 6.16], [3.91, 6.54, 7.65], [3.58, 8.79, 9.42]], "Ge": [[10.64, 8.48, 2.08], [6.94, 7.54, 6.83], [0.84, 9.57, 4.96], [5.37, 6.57, 10.53], [10.01, 5.12, 1.45], [1.5, 4.28, 4.56], [4.06, 4.03, 9.52], [4.39, 10.23, 1.9], [4.99, 1.51, 0.04]], "O": [[10.56, 1.95, 10.9], [9.34, 3.16, 8.91], [1.59, 2.69, 0.58], [3.35, 8.93, 7.7], [0.67, 2.81, 5.05], [8.17, 6.4, 6.31], [6.28, 7.68, 3.14], [5.43, 5.34, 5.43], [2.42, 4.49, 9.79], [7.12, 4.07, 7.15], [9.13, 9.15, 1.78], [2.84, 9.47, 1.53], [7.0, 7.06, 10.23], [0.27, 4.48, 8.31], [1.06, 0.09, 0.48], [4.32, 4.63, 7.87], [5.6, 6.94, 7.69], [10.81, 3.74, 2.13], [5.9, 2.34, 1.24], [10.71, 6.78, 1.29], [4.97, 2.47, 6.06], [7.82, 8.46, 8.04], [3.92, 7.02, 9.54], [2.63, 2.17, 7.28], [0.74, 5.73, 5.08], [4.99, 6.96, 0.97], [8.72, 5.63, 2.46], [2.03, 6.3, 7.8], [3.96, 0.49, 1.05], [5.29, 4.82, 10.49], [1.52, 1.37, 9.52], [6.22, 8.6, 5.61], [0.35, 0.03, 4.81], [4.11, 0.06, 6.68], [9.82, 4.61, 11.04], [2.21, 9.48, 10.17], [5.03, 9.32, 10.15], [2.56, 9.7, 5.27], [4.17, 2.36, 10.0], [7.9, 4.41, 4.65], [1.94, 4.13, 2.85], [4.03, 6.31, 3.35], [3.31, 6.84, 5.87], [6.22, 5.11, 2.57], [6.09, 0.49, 10.38], [7.37, 10.02, 3.71], [4.77, 9.8, 3.53], [0.48, 8.33, 6.11], [11.21, 1.99, 7.5], [9.67, 4.12, 6.51], [6.11, 9.98, 1.17], [1.01, 1.6, 2.82], [1.61, 11.01, 7.41], [8.06, 2.66, 11.12], [8.0, 3.13, 2.47], [3.14, 4.38, 5.13], [7.69, 9.62, 10.37], [0.82, 6.47, 10.07], [9.52, 7.81, 10.01], [8.04, 0.65, 1.58], [2.79, 1.31, 4.8], [0.43, 8.8, 3.4], [0.4, 8.85, 0.59]], "Si": [[1.05, 3.04, 2.06], [1.36, 5.42, 9.02], [7.52, 2.13, 1.31], [10.44, 3.41, 7.74], [6.23, 10.17, 10.72], [3.69, 1.56, 6.17], [8.02, 8.19, 9.62], [5.39, 6.5, 2.47], [9.46, 3.08, 10.49], [8.2, 4.76, 6.2], [1.4, 1.32, 7.91], [4.01, 5.73, 4.86], [1.21, 1.38, 4.41], [7.64, 4.56, 3.1], [1.74, 9.87, 0.38], [0.87, 1.51, 10.96], [2.93, 10.19, 6.79], [6.18, 9.03, 4.06]]}}, "density": {"method": "The volume that VASP's r²SCAN+rVV10 gave after the learned potential's quench.", "known_error": "It was 4% from the measured density (root mean square) in 45 oxide glasses and dense films.", "g_per_cm3": 2.72}, "thermal_conductivity": {"method": "Calculated by the harmonic theory of Allen and Feldman, in r²SCAN+rVV10 without spin, by our plane-wave PAW DFT code. That relaxed the cell's atoms again at its volume, to 0.003 eV/Å, and found its force constants by perturbation theory, at 500 eV and Γ. They were interpolated to 4×4×4 wavevectors, with the long-ranged forces of the Born charges. A mode's diffusivity sums its couplings to the others by the heat flux, and we gave that sum's delta function a Gaussian's standard deviation of 1.5 meV, which is four spacings of the lower half of the modes. The modes have Bose–Einstein statistics, and the structure is frozen at every temperature. Anharmonicity, the long free paths of sound waves, any electrons' heat and a film's interfaces are left out.", "known_error": "It usually reads low, and it failed its check on films. For about 55 bulk oxide glasses at room temperature, it gave a median 0.8 of the measured value, and 0.65 to 1.1 for eight in ten. About a quarter of those were measured as diffusivities, which we multiplied by our own heat capacities. For 19 oxide and nitride films the median was 0.8 too, but that range was 0.5 to 1.6, and it predicted the changes between one laboratory's films no better than assuming none. In–Zn and In–Ga–Zn oxides read 0.45 to 0.75, and no oxide of Hf or Zr could be checked. Other temperatures are nearly unchecked, and the cold values can be much lower still, as Si₃N₄'s was at 100 K.", "at_300_k_w_per_m_k": 0.73, "along_x_y_and_z_at_300_k_w_per_m_k": [0.66, 0.761, 0.768], "by_temperature_w_per_m_k": {"100 K": 0.389, "150 K": 0.524, "200 K": 0.615, "250 K": 0.68, "300 K": 0.73, "400 K": 0.798, "500 K": 0.84, "600 K": 0.868}}, "dielectric_response": {"method": "Perturbation theory in r²SCAN+rVV10 by our DFT code, on a shifted 2×2×2 mesh, with the ions' part from the harmonic modes at Γ. One soft mode can dominate that part in a cell.", "known_error": "These weren't themselves checked against measurements. In 356 oxide cells both constants were a median 2% above those of a method in VASP, whose static constant erred by about 25% against measured oxides. That one was 1.6 to 1.8 times too high for five of nine films with much La or Zr, and only 0.4 to 0.6 of the four highest measured constants, those of Nb₂O₅, SrTa₂O₆, LaLuO₃ and a bismuth borate.", "electronic_dielectric_constant": 2.34, "static_dielectric_constant": 4.73, "mean_born_charges_e": {"Al": 2.72, "Ge": 3.19, "O": -1.63, "Si": 3.2}}, "run_times": ["r²SCAN+rVV10 relaxation, perturbation theory with a field and Allen–Feldman sums in our DFT code (96 atoms): 562 s on 16 vCPUs (AMD EPYC)."]}